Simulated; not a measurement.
{"fragment": "CNC(CH2)NC", "formula": "C4H2N2", "covered_by": "O*, 10 in the cell, or 9.8 a nm²", "face": "Ru(0001)", "about": "Part of a network of reactions for the thermal atomic layer deposition of Ru on itself. The slab was cut from the crystal at rev-vdW-DF2's lattice (a = 2.711, c = 4.276 Å), and is 6.4 Å thick, with its lowest 50% of atoms held. In rev-vdW-DF2's tests of this slab with Cl, CO and an adatom, a finer k-mesh than the energies' moved an energy of adsorption by up to 0.01 eV (0.5%), a wider cell (where the site was the same) by 0.01 eV (0.6%), and more held layers by 0.07 eV (3.3%), where the percentages are of those energies' mean size.", "method": "Plane-wave PAW DFT in our DFT code. rev-vdW-DF2 made the structures and vibrations, from starts that learned potentials proposed, and r²SCAN+rVV10, optB88-vdW and RPBE are single points on those structures. optB88-vdW is close kin to rev-vdW-DF2, so their agreement shows little. RPBE has no dispersion, so it binds large fragments too weakly, to the slab and to each other. A star marks what is adsorbed. Energies are electronic, with no zero-point energy unless they say so. PET-MAD ran with D3 dispersion. The slab is Ru64, with its lowest 32 atoms held, in a cell of 1.02 nm² by 25 Å, with a dipole correction. Its k-mesh is 2×2 shifted for structures and 3×3 shifted for energies, which are extrapolated from a Gaussian smearing of 0.2 eV. Each energy had a search for lower electronic states. rev-vdW-DF2's also tested for a magnet, and the other methods have spin only where it found one. In a bond or a structure the slab's atoms are marked (s) and the layer's (l), and z is from the slab's highest atom under the layer alone. Atoms count as bonded within 1.22 times the sum of their covalent radii plus 0.1 Å, and hollows of different stacking aren't told apart. Wavenumbers are with the slab held still, so by the reduced mass the stretch of a bond to one of its atoms is too low, by up to about half where that atom is much the lighter. The layer is held still too, so the stretch of a heavy atom's bond to one of its light atoms can be several times too low. The layer's copies are spectators, and whatever the equation names is added to them. Every structure has that same count, which stay whole on the slab but are arranged anew, and its energy is taken against the layer alone, as its own search arranged it, which needn't be the lowest way. What is added can squeeze the spectators into the rest of a small cell, which can cost more than on a wide face at this coverage. Only a metal atom that is added, bare or in a complex, may bond to spectators, and not if one of its ligands is their like. Any other bond to one counts as another species, and so as another step. Whether such a layer would form, or last at a process's temperature, isn't tested here.", "the_layer_alone_in_rev-vdW-DF2": {"copies_by_their_bonds": {"O to 3 Ru": 10}}, "known_errors": ["Against 9 binding energies of H, O and small molecules on Ru, Rh and Ir, derived from measurements, the mean absolute error was 0.33 eV (29% of the mean size) in rev-vdW-DF2, 0.49 (43%) in r²SCAN+rVV10, 0.33 (29%) in optB88-vdW and 0.29 (25%) in RPBE. In rev-vdW-DF2, all of them were too strong. RPBE's error is mostly that of NH₃ and two alkanes, which it binds too weakly or not at all. In rev-vdW-DF2, 7 differences between them of over 0.2 eV (0.61 on average) were 25% off, and 100% had the right sign. So rev-vdW-DF2 missed our pass mark (0.2 eV and 25%, with differences under 50% off and 85% right in sign). Trends between faces are barely tested. No measured case had a halogen, a precursor or a large ligand, or was on Mo or a compound.", "That check is of clean faces. Among spectators only two values were checked, water's binding among O on Ru and CO's barrier to burning among O on Rh (with 0.44 of a layer, against the measured 0.5), and the mean absolute error was 0.18 eV (20% of the mean size) in rev-vdW-DF2, 0.33 (37%) in r²SCAN+rVV10, 0.18 (21%) in optB88-vdW and 0.27 (30%) in RPBE. These are too few for a pass.", "A lower arrangement may exist. A fragment that is no step's reactant has seldom had such a start.", "Of 161 random states and tops on covered faces, a search twice as long from another seed found one lower by over 0.1 eV for 29 (18%), by 1.12 eV at most, and only a higher one for 25. It found one for 1 of the 2 that had none.", "In 14 random cases with no spin in the narrower cells, VASP's r²SCAN+rVV10 gave the saddles' heights over their two ends within 0.008 eV of this program's on average (1.0% of their mean size), and 0.04 eV at worst."], "search": "The learned potential PET-MAD relaxed 56 starts, and then 32 changes to the lowest. Some were set aside, as it bonded to a spectator (1 start). Another learned potential relaxed the lowest again. DFT relaxed 5 of the proposed structures.", "reaction": "4 CH4(g) + 2 NH3(g) → CNC(CH2)NC* + 10 H2(g)", "its_energy_eV": {"covered": {"rev-vdW-DF2": 6.91, "r²SCAN+rVV10": 7.72, "optB88-vdW": 6.8, "RPBE": 8.61, "range": "1.81 eV, 24% of their mean size (0.92 eV without RPBE)", "signs": "agree"}, "clean": {"rev-vdW-DF2": 5.25, "r²SCAN+rVV10": 5.84, "optB88-vdW": 5.37, "RPBE": 7.41}}, "rise_from_the_clean_face_eV": {"rev-vdW-DF2": 1.67, "r²SCAN+rVV10": 1.88, "optB88-vdW": 1.43, "RPBE": 1.2, "range": "0.68 eV, 44% of their mean size (0.45 eV without RPBE)", "signs": "agree"}, "in_rev-vdW-DF2": {"bonded": "C to 3 Ru; C to 1 Ru", "bonded_on_the_clean_face": "C to 3 Ru (×2); N to 1 Ru (×2); C to 1 Ru", "bonds_to_the_slab_Å": {"C1–Ru(s)": [2.01, 2.21, 2.23], "C8–Ru(s)": [1.92]}, "own_bonds_Å": {"C1–N2": 1.25, "N2–C3": 1.38, "C3–C4": 1.35, "C4–H5": 1.09, "C4–H6": 1.09, "C3–N7": 1.4, "N7–C8": 1.2}, "bader_charge_e": -0.39, "bader_charges_e": {"C1": 0.39, "N2": -1.2, "C3": 0.82, "C4": 0.04, "H5": 0.08, "H6": 0.08, "N7": -1.31, "C8": 0.7}, "work_function_eV": {"the_layer_alone": 6.38, "with_it": 5.48}, "wavenumbers_cm-1": "57 130 139 158 229 283 299 380 388 402 551 603 626 682 860 877 929 1176 1363 1559 1621 1914 3098 3205", "to_the_nearest_spectators_Å": ["C8–O(l) 2.89", "C8–O(l) 2.91", "C1–O(l) 2.95"], "structure_Å": "C1 0.00 0.00 1.46; N2 0.01 0.12 2.71; C3 0.01 1.24 3.52; C4 0.02 1.15 4.86; H5 0.02 2.05 5.47; H6 0.02 0.17 5.34; N7 0.01 2.48 2.87; C8 0.01 2.89 1.75; Ru(s) 1.31 0.94 -0.07; Ru(s) -0.01 -1.34 -0.03; Ru(s) -1.26 0.94 -0.09; Ru(s) -0.01 3.32 -0.13; O(l) -2.57 1.74 1.17; O(l) 2.63 1.79 1.15; O(l) -0.09 -2.94 1.17"}, "run_times": ["a search for a fragment's layers with the learned potential PET-MAD (82 atoms): 707 s on 16 vCPUs (AMD EPYC).", "anneals by molecular dynamics, and relaxations with a learned potential, and not DFT (74 atoms): 107 s on one shared H100.", "relaxations with a learned potential, and not DFT, 2 runs (74 to 82 atoms): 1 to 2 s each on one shared H100.", "rev-vdW-DF2 relaxation of a slab in our DFT code, 9 runs (74 to 82 atoms): 36 to 176 s each on 16 vCPUs (AMD EPYC, Intel Xeon).", "rev-vdW-DF2 single point on a slab in our DFT code, with a search for lower electronic states, 4 runs (74 to 82 atoms): 19 to 304 s each on 16 vCPUs (AMD EPYC).", "a search for a fragment's poses with the learned potential PET-MAD (72 atoms): 233 s on 16 vCPUs (AMD EPYC).", "a search for a fragment's poses among spectators with the learned potential PET-MAD (82 atoms): 267 s on 16 vCPUs (AMD EPYC).", "r²SCAN+rVV10 single point on a slab in our DFT code, with a search for lower electronic states, 2 runs (74 to 82 atoms): 116 to 281 s each on 16 vCPUs (AMD EPYC, Intel Xeon).", "optB88-vdW single point on a slab in our DFT code, with a search for lower electronic states, 2 runs (74 to 82 atoms): 38 to 132 s each on 16 vCPUs (AMD EPYC, Intel Xeon).", "RPBE single point on a slab in our DFT code, with a search for lower electronic states, 2 runs (74 to 82 atoms): 33 to 58 s each on 16 vCPUs (AMD EPYC).", "rev-vdW-DF2 force constants of an adsorbate by finite differences in our DFT code, 2 runs (82 atoms): 530 to 791 s each on 16 vCPUs (AMD EPYC, Intel Xeon)."]}